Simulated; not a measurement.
{"formula": "Sr2ScVO6", "space_group": "Fm-3m", "property": "orbital make-up of the electronic states", "method": {"name": "r²SCAN, with Löwdin's projections of the states", "program": "our DFT code", "known_error": "In our tests on 61 crystals, our DFT code and VASP agreed within 0.05 eV on a centre and 1 point on a share nine times in ten, but another choice of orbitals often changes a share by 10 to 60% of itself, and typically moves a centre by 0.1 eV, or by 0.3 for an early metal's d and 0.7 for a metal's p."}, "notes": ["Our DFT code projects the states on free atoms' orbitals, made orthogonal by Löwdin's method, and our own script averages over energy, so counts and shares are approximate.", "A shell's centre is the mean energy of the middle 80% of its filled states, over all its element's atoms, and its marks are the means around their 10% and 90% points. Its count includes its share of the bonds, so a formally empty shell has one too.", "What a shell has below the lowest energy that is counted, as in the 2s bands of N, O and F, is left out, so its count can be short.", "Energies are from the valence-band top, and states are counted down to −12 eV. A shell may have gaps between its marks, so its centre is a mean and needn't be a level. Weight in a distant band can pull a mark far out, and the centre too.", "The shares of the highest filled and the lowest empty state are means over any states that are degenerate with them. Those within 0.3 eV can differ, since a flatter band nearby can outweigh that state.", "The rest of the states lies in shells that aren't named, such as most elements' outer s, or in no orbital, as between the atoms. Most metals' empty p shells aren't projected on, so their neighbours' counts and shares take in part of that weight.", "The empty d shell of Sr is projected on for the shares, and not for the counts.", "The d shells of Sr and Sc are wide enough to take in part of the neighbours' states, so their weight in the filled states can be too high.", "The remaining notes are on the crystal's structure and ground state.", "The gap in r²SCAN is typically 20 to 30% too narrow, by our tests."], "values": {"filled_shells": {"Sc 3d": {"electrons_per_atom": 1.3, "centre_eV": -2.87, "lower_mark_eV": -4.3, "upper_mark_eV": -1.2}, "V 3d": {"electrons_per_atom": 2.8, "centre_eV": -3.91, "lower_mark_eV": -4.5, "upper_mark_eV": -2.8}, "O 2p": {"electrons_per_atom": 5.0, "centre_eV": -2.26, "lower_mark_eV": -4.2, "upper_mark_eV": -0.6}}, "shares_within_0.3_eV_of_the_valence_band_top_percent": {"O 2p": 98, "Sr 4d": 2, "the rest": 1}, "shares_within_0.3_eV_of_the_conduction_band_bottom_percent": {"V 3d": 73, "O 2p": 13, "Sc 3d": 9, "Sr 4d": 3, "the rest": 2}, "shares_of_the_highest_filled_state_percent": {"O 2p": 99, "the rest": 1}, "shares_of_the_lowest_empty_state_percent": {"V 3d": 78, "Sc 3d": 10, "O 2p": 6, "Sr 4d": 4, "the rest": 1}}, "structure": {"cell": {"a": 7.877}, "sites": [["Sr", "8c", 0.25, 0.25, 0.25], ["Sc", "4a", 0, 0, 0], ["V", "4b", 0.5, 0.5, 0.5], ["O", "24e", 0.2624, 0, 0]], "relaxed_in": "r²SCAN", "starting_structure": "a calculated one from the Alexandria database"}, "ground_state": {"method": "r²SCAN", "program": "our DFT code", "energy_above_hull_meV_per_atom": 66, "magnetic_order": "none"}, "run_times": {"this_property": ["Our DFT code, r²SCAN single point with density of states, 2 runs (10 atoms, 6×6×6 k-mesh, 12×12×12 k-mesh for the density of states): 14 to 15 s each on 4 vCPUs (AMD EPYC).", "Of these, the runs added for the analysis of the shells (methods run: r²SCAN) used 56 vCPU-seconds.", "Of these, the runs added for the analysis of the band edges (methods run: r²SCAN) used 60 vCPU-seconds.", "A calculation may also rest on runs that weren't added for it."]}}